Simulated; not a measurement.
{"formula": "TaRuTe4", "space_group": "Pmn2_1", "property": "Mössbauer parameters", "of": {"nucleus": "99Ru"}, "method": {"name": "r²SCAN+rVV10", "program": "dft", "known_error": "In our tests its isomer shifts missed 11 measured ones by 0.06 mm/s on average, of a range of 1.9."}, "notes": ["The parameters are for atoms at rest. Velocities are for the γ ray of 89.4 keV. The coupling is eQVzz, for the excited level's tabulated quadrupole moment Q of +231 mb (Stone, IAEA, INDC(NDS)-0833, 2021). A site's number counts its element's sites in the structure's order.", "The isomer shift is against Ru metal, from the density at the nucleus by a straight line that is fitted to the measured shifts of 11 sites. Four of those are complex ions, which we calculated in salts of our own choice. We haven't compared this nucleus's calculated couplings with measured ones.", "Spin–orbit coupling is left out, which can move the gradients at and beside Ta and Te. In our tests it moved some heavy elements' by next to nothing, and Bi's in Bi₂Se₃ by over half."], "values": {"sites": {"Ru1": {"isomer_shift_mm_per_s": -0.51, "quadrupole_coupling_mm_per_s": 0.27, "Vzz_1e21_V_per_m2": 3.54, "asymmetry": 0.35, "Vzz_axis": "along c"}, "Ru2": {"isomer_shift_mm_per_s": -0.5, "quadrupole_coupling_mm_per_s": 0.29, "Vzz_1e21_V_per_m2": 3.71, "asymmetry": 0.3, "Vzz_axis": "along c"}}, "mean_isomer_shift_mm_per_s": -0.51}, "structure": {"cell": {"a": 3.733, "b": 12.491, "c": 13.365}, "sites": [["Ru", "2a", 0, 0.0362, 0], ["Ru", "2a", 0, 0.2681, 0.4858], ["Ta", "2a", 0, 0.5511, 0.0022], ["Ta", "2a", 0, 0.7809, 0.4871], ["Te", "2a", 0, 0.0739, 0.3946], ["Te", "2a", 0, 0.1692, 0.8436], ["Te", "2a", 0, 0.3418, 0.1025], ["Te", "2a", 0, 0.3987, 0.6456], ["Te", "2a", 0, 0.5718, 0.3901], ["Te", "2a", 0, 0.6892, 0.8487], ["Te", "2a", 0, 0.8419, 0.0897], ["Te", "2a", 0, 0.9224, 0.6369]], "relaxed_in": "r²SCAN+rVV10", "starting_structure": "a calculated one from the Materials Project"}, "ground_state": {"method": "r²SCAN+rVV10", "program": "dft", "energy_above_hull_meV_per_atom": 26, "magnetic_order": "none"}, "notes_on_the_results": {"notes": ["By Löwdin's projections, Ru1's d orbitals hold 7.45 electrons, and dxy + dx²−y² − (dxz + dyz)/2 − dz² is +0.06, with z along the axis of Vzz; Ru2's d orbitals hold 7.45 electrons, and dxy + dx²−y² − (dxz + dyz)/2 − dz² is +0.07, with z along the axis of Vzz. These counts move charge from anions to cations, so they compare only between sites with like neighbours, and to about 0.03 electron. A positive imbalance makes Vzz more positive, but uneven p orbitals, which aren't counted, often outweigh it."]}, "run_times": {"this_property": ["r²SCAN+rVV10 single point with electric field gradients, 2 runs (24 atoms): 69 s (162 k-points) and 2.0 min (312 k-points) on 16 vCPUs (AMD EPYC).", "r²SCAN+rVV10 single point (24 atoms, 162 k-points): 93 s on 16 vCPUs (AMD EPYC).", "Together these used 75 vCPU-minutes."]}}